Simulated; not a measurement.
{"formula": "BaSrAuP", "space_group": "F-43m", "property": "Seebeck coefficient against doping and temperature", "of": {"carriers": "holes"}, "method": {"name": "Boltzmann equation at a constant relaxation time, on r²SCAN's bands with spin–orbit coupling and without rVV10", "program": "The DFT code and BoltzTraP2 26.3.1", "known_error": "In our tests on 18 doped crystals with gaps under 1 eV in r²SCAN, it missed 76 measured coefficients by 24 μV/K in the median, and nine in ten by under 100."}, "notes": ["BoltzTraP2 interpolated the bands from 286 k-points that symmetry leaves distinct, and misses further points near the edges by about 1 meV.", "Each mass is that of one parabolic band with as many holes and the same conductivity or Seebeck coefficient. Those are of the holes alone, and count the undoped crystal's own among them.", "While one sign of carrier conducts, the coefficient depends on how the relaxation time changes with energy, and not on its length. The second set of values has scattering in proportion to the density of states, which in doped crystals missed measurements by more, nearly always falling short, and sometimes had the wrong sign.", "Doping only moves the Fermi level in the static crystal's bands, which is crude at 10²¹ per cm³. Phonon drag and polarons are left out, and whether the crystal can be so doped or so heated isn't calculated."], "caution": "Some of these results are doubtful; see the notes after them.", "structure": {"cell": {"a": 7.657}, "sites": [["Ba", "4a", 0, 0, 0], ["Sr", "4b", 0.5, 0.5, 0.5], ["Au", "4c", 0.25, 0.25, 0.25], ["P", "4d", 0.75, 0.75, 0.75]], "relaxed_in": "r²SCAN+rVV10", "starting_structure": "a calculated one from the Alexandria database"}, "values": {"net_doping_per_cm3": [1e+18, 1e+19, 1e+20, 1e+21], "seebeck_coefficient_microvolt_per_K": {"300 K": [539, 343, 166, 80], "600 K": [657, 467, 278, 129], "900 K": [58, 492, 337, 158]}, "seebeck_coefficient_with_scattering_by_density_of_states_microvolt_per_K": {"300 K": [477, 282, 105, 33], "600 K": [563, 382, 194, 85], "900 K": [-215, 372, 264, 123]}, "conductivity_over_relaxation_time_1e18_per_ohm_m_s": {"300 K": [0.084, 0.84, 7.8, 63], "600 K": [0.072, 0.71, 6.9, 62], "900 K": [0.23, 0.68, 6.4, 60]}, "undoped_seebeck_coefficient_microvolt_per_K": {"600 K": -249, "900 K": -155}, "undoped_seebeck_coefficient_with_scattering_by_density_of_states_microvolt_per_K": {"600 K": -494, "900 K": -344}, "undoped_conductivity_over_relaxation_time_1e18_per_ohm_m_s": {"600 K": 0.0098, "900 K": 0.24}, "undoped_carriers_of_each_sign_per_cm3": {"600 K": 4.6e+16, "900 K": 1.3e+18}, "fermi_level_below_the_valence_band_top_eV": {"300 K": [-0.1, -0.04, 0.04, 0.18], "600 K": [-0.26, -0.14, -0.02, 0.16], "900 K": [-0.4, -0.27, -0.09, 0.14]}, "conductivity_mass_in_electron_masses": {"300 K": [0.33, 0.34, 0.36, 0.45], "600 K": [0.4, 0.4, 0.41, 0.45], "900 K": [0.43, 0.43, 0.44, 0.47]}, "seebeck_mass_in_electron_masses": {"300 K": [1.4, 1.4, 1.5, 2.8], "600 K": [1.9, 1.9, 2.0, 2.5], "900 K": [2.1, 2.1, 2.1, 2.2]}, "highest_power_factor_over_relaxation_time_1e10_W_per_m_K2_s": {"300 K": 40, "600 K": 100, "900 K": 150}, "doping_at_that_power_factor_per_cm3": {"300 K": 1e+21, "600 K": 1e+21, "900 K": 1e+21}, "seebeck_coefficient_at_that_power_factor_microvolt_per_K": {"300 K": 80, "600 K": 129, "900 K": 158}, "with_a_coefficient_of_at_least_100_microvolt_per_K": {"highest_power_factor_over_relaxation_time_1e10_W_per_m_K2_s": {"300 K": 27}, "doping_at_that_power_factor_per_cm3": {"300 K": 4e+20}, "seebeck_coefficient_at_that_power_factor_microvolt_per_K": {"300 K": 101}}, "gap_of_these_bands_eV": 0.8}, "ground_state": {"method": "r²SCAN+rVV10", "program": "dft", "energy_above_hull_meV_per_atom": 67, "magnetic_order": "none"}, "notes_on_the_results": {"notes": ["The undoped crystal's own electrons and holes change the coefficient by 10 μV/K or more up to 10¹⁹ per cm³ at 900 K, and the second set's often at heavier doping and lower temperature too. Those values hang on the gap, and on giving electrons and holes the same relaxation time. r²SCAN usually makes a gap too narrow. HSE06 gives these bands a gap of 0.91 eV.", "The bands have a gap of 0.80 eV, against a gap of 0.86 eV without spin–orbit coupling.", "Within 0.3 eV of their top, the valence bands have maxima at L (4 valleys). Valleys with a barrier of under 15 meV between them count as one.", "The undoped values hang on the gap, and the coefficient above all on the assumption that electrons and holes have the same relaxation time. At 600 K they hold only for a perfect crystal, since a real one's defects can outnumber so few carriers. At 300 K the gap is too wide for the sums to give them.", "The highest power factor is sought among the dopings of 10¹⁷ to 10²¹ per cm³ that give the coefficient the carriers' own sign, and leave the Fermi level within 0.5 eV of the gap. At 300, 600 and 900 K it is still rising at one of those limits. At 300 K its coefficient is under 100 μV/K in size, so the carriers' own conduction of heat would leave a poor thermoelectric.", "The remaining notes are on the crystal's structure and ground state.", "At its size, the gap in r²SCAN+rVV10 is typically 20 to 40% too narrow, by our tests, and can be under half the real one."]}, "run_times": {"this_property": ["r²SCAN single point, 2 runs (4 atoms): 5 s (5×5×5 k-mesh) and 7 s (7×7×7 k-mesh) on 4 vCPUs (AMD EPYC).", "r²SCAN single point with band energies, 4 runs (4 atoms, 5×5×5 k-mesh): from 6 s (bands at 31 k-points) to 7 s (bands at 21 k-points) on 4 vCPUs (AMD EPYC), summing to 25 s.", "r²SCAN+SOC single point with band energies, 2 runs (4 atoms, 5×5×5 k-mesh): 18 s (bands at 20 k-points) and 36 s (bands at 70 k-points) on 4 vCPUs (Intel Xeon).", "r²SCAN+SOC single point with band energies, 2 runs (4 atoms, 5×5×5 k-mesh): 14 s (bands at 120 k-points) and 31 s (bands at 104 k-points) on 16 vCPUs (Intel Xeon).", "BoltzTraP2, band interpolation and Boltzmann transport (4 atoms, 12 bands, 286 irreducible k-points): 11 s on 4 vCPUs (AMD EPYC).", "BoltzTraP2, band interpolation and search for valleys (4 atoms, 12 bands, 286 irreducible k-points): 9 s on 4 vCPUs (AMD EPYC).", "Together these used 19 vCPU-minutes."]}}